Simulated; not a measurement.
{"formula": "AlN", "space_group": "F-43m", "property": "point defect", "of": {"defect": "N vacancy"}, "method": {"name": "DD-RSH-CAM supercell at one k-point, with the atoms held where r²SCAN left them after a search in PBEsol, and corrected for its size", "program": "VASP 6.6.1, with our DFT code for the band gap and the permittivities, and pydefect 0.10.1 for the correction", "known_error": "Seven anion vacancies' levels were 0.2 eV from measured ones on average."}, "notes": ["The remaining notes are on the crystal's structure and ground state.", "The gap in r²SCAN is typically 20 to 30% too narrow, by our tests."], "caution": "The crystal's structure or ground state is in some doubt; see the notes after the results.", "structure": {"cell": {"a": 4.37}, "sites": [["Al", "4a", 0, 0, 0], ["N", "4c", 0.25, 0.25, 0.25]], "relaxed_in": "r²SCAN", "starting_structure": "a calculated one from the Materials Cloud three-dimensional crystals database, as copied in the data set Massive Atomic Diversity"}, "values": {"host_band_gap_eV": 5.57, "stable_charges": [3, 2, 1, 0, -1], "transition_levels": [{"charges": "+3/+2", "above_valence_band_eV": 1.25, "below_conduction_band_eV": 4.32}, {"charges": "+2/+1", "above_valence_band_eV": 1.66, "below_conduction_band_eV": 3.91}, {"charges": "+1/0", "above_valence_band_eV": 4.8, "below_conduction_band_eV": 0.77}, {"charges": "0/-1", "above_valence_band_eV": 5.37, "below_conduction_band_eV": 0.2}]}, "ground_state": {"method": "r²SCAN", "program": "our DFT code", "energy_above_hull_meV_per_atom": 24, "magnetic_order": "none"}, "notes_on_the_results": {"notes": ["Charges from +3 to −3 were calculated, in a supercell of 72 atoms whose images lie 9.8 Å apart. There, at one mean-value k-point, away from Γ, VASP relaxed 20 defect structures with PBEsol, and then, with r²SCAN, the best at each charge that the defect held. A relaxation stops, often at its first step in the second functional, once it is predicted to gain under 4 meV more in the first or 8 meV in the second, and that gain is counted. One that runs out of steps may have up to 50 meV left. The size correction (after Kumagai and Oba) uses a static permittivity of 8.0.", "VASP then ran DD-RSH-CAM on six of the defect's structures and on the perfect cell, with the atoms held. Those are the states that were stable in r²SCAN or might become so, and the hybrid hasn't tested any other charge. The valence-band top is the perfect cell's highest level, moved by r²SCAN's step from its k-point to the true top, and the gap of 5.6 eV is DD-RSH-CAM's by our DFT code. DD-RSH-CAM's share of exact exchange falls from 100% at short range to 24% at long range, which is the inverse of the crystal's electronic permittivity, and is half way between at 0.3 Å.", "As the Fermi level rises through the gap, the defect's charge goes from +3 to +2, then +1, then 0, then −1. (+3/+2) lies 1.25 eV above the valence-band top and 4.32 eV below the conduction-band bottom. (+2/+1) lies 1.66 eV above the valence-band top and 3.91 eV below the conduction-band bottom. (+1/0) lies 4.80 eV above the valence-band top and 0.77 eV below the conduction-band bottom. (0/−1) lies 5.37 eV above the valence-band top and 0.20 eV below the conduction-band bottom.", "Counting from the valence-band top, the study from r²SCAN's energies, in HSE06's gap of 4.6 eV, has (+3/+2) at 0.66 eV; (+2/+1) at 1.13 eV; (+1/0) at 4.17 eV. That puts (+3/+2) 3.89 eV, (+2/+1) 3.42 eV and (+1/0) 0.39 eV below HSE06's conduction-band bottom.", "At a charge of +3, its 4 nearest Al (at first 1.89 Å away) move about 0.4 Å outwards. At a charge of +2, with one unpaired electron, its 4 nearest Al (at first 1.89 Å away) move about 0.25 Å outwards. At a charge of +1, its 4 nearest Al (at first 1.89 Å away) move about 0.05 Å outwards. At a charge of 0, with one unpaired electron, its 4 nearest Al (at first 1.89 Å away) move by under 0.05 Å on average. At a charge of −1, its 4 nearest Al (at first 1.89 Å away) move about 0.05 Å inwards.", "The remaining notes are on the crystal's structure and ground state.", "The crystal lies 24 meV per atom above another structure of this formula, a measured one (COD 9008860) in space group P6_3mc."]}, "run_times": {"this_property": ["Our DFT code, r²SCAN DFPT permittivity and Born charges with their ground state (2 atoms, 432 k-points, further k-points of its own for the field's response): 3 s on 4 vCPUs (AMD EPYC).", "Our DFT code, RPA@r²SCAN dielectric matrix at one q-point with its ground state (2 atoms, 16 k-points, 187 empty bands, 150 eV screening cutoff): 2 s on 4 vCPUs (AMD EPYC).", "Our DFT code, DD-RSH-CAM single point (2 atoms, 6×6×6 k-mesh): 3 s on 16 vCPUs (AMD EPYC).", "Our DFT code, DD-RSH-CAM's screened stand-in single point with band energies (2 atoms, 6×6×6 k-mesh, bands at 1 k-point): 7 s on 16 vCPUs (AMD EPYC).", "Our DFT code, r²SCAN single point (2 atoms, 432 k-points): 3 s on 4 vCPUs (Intel Xeon).", "Our DFT code, HSE06 single point with band energies (2 atoms, 6×6×6 k-mesh, bands at 1 k-point): 2 s on 16 vCPUs (Intel Xeon).", "Our DFT code, r²SCAN single point with band energies (2 atoms, 10×10×10 k-mesh, bands at 4 k-points): 6 s on 4 vCPUs (Intel Xeon).", "Our DFT code, r²SCAN DFPT Γ-point phonons, permittivity and Born charges with their ground state (2 atoms, 432 k-points, further k-points of its own for the field's response): 6 s on 4 vCPUs (Intel Xeon).", "pydefect, finite-size charge corrections, 29 runs: 2 to 4 s each on 4 vCPUs, summing to 72 s.", "Its runs, timed or not, include those on the perfect crystal, and the semilocal search for the defect's structures."]}}